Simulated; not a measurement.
{"formula": "Pd5In2", "space_group": "Pnma", "property": "relaxed structure and formation energy", "method": {"name": "r²SCAN", "program": "dft", "known_error": "On alloys and other crystals with few anions or none in our tests, it missed measured formation enthalpies by 0.05 eV per atom and volumes by 1.5% on average. Its competing phases and elements may have used any of our builds. Put on one zero, their energies agreed within 0.13 meV per atom in nine of ten, but about one magnetic run in fifty ended in another state."}, "notes": ["A learned potential took the relaxation's first steps, and DFT finished it. No distortion of lower symmetry was looked for, except any that an order of spins or orbitals brings, so the crystal may be unstable against one.", "The hull is built from a list of measured and predicted phases of these elements, in the same method. Most of those were relaxed by a learned potential and then loosely by DFT, which in a few left the potential's cell as it was.", "In our tests the cohesive energies of 22 transition metals missed by 0.4 eV per atom on average, and a compound carries its elements' errors in proportion.", "The states at the Fermi level are averaged over about 0.1 eV.", "A label such as Pd1 counts that element's sites, in the structure's order.", "The formation energy is relative to fcc Pd (ferromagnetic in r²SCAN, unlike the real metal; the moments lower that metal by about 10 meV per Pd atom) and tetragonal In.", "Our list of phases has no other structure of this formula, so none was compared."], "values": {"formation_energy_eV_per_atom": -0.526, "energy_above_hull_meV_per_atom": 4, "cohesive_energy_eV_per_atom": 4.14, "band_gap_eV": 0.0, "states_at_fermi_level_per_eV_per_atom": 0.25, "unenhanced_sommerfeld_coefficient_mJ_per_K2_per_mol_of_atoms": 0.58, "density_g_per_cm3": 11.15, "volume_Å3_per_atom": 16.2, "magnetic_order": "none", "dimensions_of_bonding": 3, "is_polar": false, "nearest_neighbours_Å": {"Pd–In": 2.69, "Pd–Pd": 2.79}, "neighbours": {"Pd1 and Pd3": "8 Pd at 2.79 to 2.87 Å and 4 In at 2.83 to 2.88 Å [cuboctahedron]", "Pd2": "5 In (2 at 2.75, 1 at 2.87 and 2 at 2.90 Å) and 7 Pd at 2.81 to 2.91 Å [cuboctahedron]", "Pd4": "5 In at 2.71 to 2.92 Å and 7 Pd (3 at 2.83, 2 at 2.89 and 2 at 3.02 Å) [cuboctahedron]", "Pd5": "4 In at 2.69 to 2.84 Å and 8 Pd at 2.83 to 2.91 Å [cuboctahedron]", "In1": "10 Pd at 2.69 to 2.92 Å and 2 In at 3.26 Å", "In2": "12 Pd at 2.76 to 2.90 Å [cuboctahedron]"}, "lowest_mixture_of_other_formulas": [{"formula": "Pd3In", "space_group": "I4/mmm", "share_of_atoms": 0.571, "formation_energy_eV_per_atom": -0.503, "structure_is_from": "the Materials Project"}, {"formula": "Pd2In", "space_group": "Pnma", "share_of_atoms": 0.429, "formation_energy_eV_per_atom": -0.566, "structure_is_from": "the Materials Project"}], "energy_above_that_mixture_meV_per_atom": 4}, "structure": {"cell": {"a": 5.667, "b": 4.106, "c": 19.499}, "sites": [["Pd", "4c", 0.0705, 0.25, 0.1089], ["Pd", "4c", 0.0742, 0.25, 0.3976], ["Pd", "4c", 0.0762, 0.25, 0.252], ["Pd", "4c", 0.157, 0.25, 0.9662], ["Pd", "4c", 0.1744, 0.25, 0.6799], ["In", "4c", 0.171, 0.25, 0.5419], ["In", "4c", 0.1754, 0.25, 0.8214]], "relaxed_in": "r²SCAN", "before_relaxation": {"source": "a guess, made by putting other elements into another crystal's structure, and relaxing or resizing it with learned potentials", "space_group": "Pnma", "cell": {"a": 5.64, "b": 4.123, "c": 19.563}, "sites": [["Pd", "4c", 0.0732, 0.25, 0.1089], ["Pd", "4c", 0.0763, 0.25, 0.3974], ["Pd", "4c", 0.0801, 0.25, 0.2518], ["Pd", "4c", 0.157, 0.25, 0.9652], ["Pd", "4c", 0.1714, 0.25, 0.6796], ["In", "4c", 0.1706, 0.25, 0.541], ["In", "4c", 0.1731, 0.25, 0.821]]}}, "notes_on_the_results": {"notes": ["The relaxed crystal is itself among the listed phases, one built by analogy with a form of Pd₅Ga₂.", "No lower state came from starting with parallel spins."]}, "run_times": {"relaxation_and_ground_state": ["The learned potential PET-MAD, first guess at the structure, which DFT may not use (28 atoms): 16 s on 4 vCPUs (AMD EPYC).", "r²SCAN single point, 2 runs (28 atoms): 86 s (70 k-points, light settings) and 87 s (20 k-points, spin-polarised) on 4 vCPUs (Intel Xeon).", "r²SCAN single point, 3 runs (28 atoms): from 15 s (196 k-points) to 36 s (70 k-points, spin-polarised, light settings) on 16 vCPUs, summing to 77 s.", "r²SCAN relaxation, 2 runs (28 atoms, 4 steps): 32 s (80 k-points) and 79 s (196 k-points) on 16 vCPUs (Intel Xeon).", "r²SCAN single point with band energies (28 atoms, 96 k-points, bands at 120 k-points): 30 s on 16 vCPUs (AMD EPYC).", "Together these used 71 vCPU-minutes."]}}